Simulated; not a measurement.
{"formula": "SrIr3Ge2", "space_group": "P6/mmm", "property": "electric field gradients and quadrupole couplings", "method": {"name": "r²SCAN", "program": "dft", "known_error": "These runs use's own PAW data, which differ from the ground state's."}, "notes": ["The gradients are for atoms at rest. Vzz is the tensor's principal value of largest size. A coupling is the size of eQVzz/h, for the isotope's tabulated quadrupole moment Q (Stone, IAEA, INDC(NDS)-0833, 2021).", "Spin–orbit coupling is left out, which can move the gradients at and beside Ir. In our tests it moved some heavy elements' by next to nothing, and Bi's in Bi₂Se₃ by over half."], "caution": "Some of these results are doubtful; see the notes after them.", "structure": {"cell": {"a": 5.711, "c": 3.767}, "sites": [["Sr", "1a", 0, 0, 0], ["Ir", "3g", 0.5, 0, 0.5], ["Ge", "2c", "1/3", "2/3", 0]], "relaxed_in": "r²SCAN", "starting_structure": "a calculated one from the Alexandria database"}, "values": {"sites": {"Sr": {"Vzz_1e21_V_per_m2": 2.93, "asymmetry": 0.0, "isotope": "87Sr", "quadrupole_coupling_size_MHz": 21.6, "highest_NQR_line_MHz": 3.6}, "Ir": {"Vzz_1e21_V_per_m2": 10.2, "asymmetry": 0.3, "Vzz_axis": "along c", "isotope": "191Ir", "quadrupole_coupling_size_MHz": 201, "highest_NQR_line_MHz": 102}, "Ge": {"Vzz_1e21_V_per_m2": -7.67, "asymmetry": 0.0, "isotope": "73Ge", "quadrupole_coupling_size_MHz": 36.4, "highest_NQR_line_MHz": 6.06}}}, "ground_state": {"method": "r²SCAN", "program": "dft", "energy_above_hull_meV_per_atom": 45, "magnetic_order": "none"}, "notes_on_the_results": {"notes": ["At Ir, a coarser mesh of k-points changes the gradient by 7%.", "By Löwdin's projections in the DFT code, Ir's d orbitals hold 8.13 electrons, and dxy + dx²−y² − (dxz + dyz)/2 − dz² is 0.00, with z along the axis of Vzz. These counts move charge from anions to cations, so they compare only between sites with like neighbours, and to about 0.03 electron. A positive imbalance makes Vzz more positive, but uneven p orbitals, which aren't counted, often outweigh it.", "The gradient at Ir is less sure than the known error says.", "At Sr and Ge, a coarser mesh of k-points may change the gradient by up to a quarter, or by 0.04 × 10²¹ V/m² where it is small."]}, "run_times": {"this_property": ["r²SCAN single point with electric field gradients (6 atoms, 4,950 k-points): 38 s on 4 vCPUs (Intel Xeon).", "r²SCAN single point with electric field gradients on a coarser k-mesh as a check (6 atoms, 2,057 k-points): 40 s on 4 vCPUs (Intel Xeon).", "r²SCAN single point (6 atoms, 1,053 k-points): 14 s on 4 vCPUs (AMD EPYC).", "Together these used 6.1 vCPU-minutes."]}}